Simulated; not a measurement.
{"compound": "B3N3H12", "formula": "H12B3N3", "g_per_mol": 86.5, "smiles": "[BH2-]1[NH2+][BH2-][NH2+][BH2-][NH2+]1", "crystal": "The start is a measured structure (at 180 K, Hima K. Lingam et al., 2012, doi:10.1021/ic302308v; COD 4331381). As it's used here, it's in Pbcm and is made of molecules, with 4 H12B3N3 in a primitive cell.", "method": "Plane-wave PAW DFT in VASP 6.6.1, at 520 eV, without spin–orbit coupling. rev-vdW-DF2 relaxed the crystal, with its cell and in its starting symmetry unless a mode at Γ proved clearly unstable, and the free molecule. r²SCAN-D4, r²SCAN+rVV10 and, in all but the dearest crystals, PBE0-D4 are single points on those structures. The compound is taken to stay this crystal and to evaporate whole: melting, other crystal forms, the loss of a ligand and decomposition weren't calculated, so a value doesn't show that it can be sublimed. Each molecule is in a cube that keeps it over 9 Å from its images, with a dipole correction. The crystal's k-mesh is 4×2×2 for its energies, in a primitive cell of 4.3×11.0×12.0 Å. PBE0's exact exchange is cut off at 7 Å in both phases. No larger or smaller molecule was tried in the vapour. Every method shares rev-vdW-DF2's harmonic vibrations. The crystal has no thermal expansion or disorder, which overstates the entropy of sublimation and the pressure. The gas is ideal, with one conformer and any mirror image. Above its melting point the real pressure is the liquid's, which is lower. The vibrations come from finite differences, of 0.015 Å in the gas and 0.015 Å in the crystal, in a cell of 216 atoms at one k-point, with Phonopy and no dipole–dipole correction. Imaginary modes count as real, and none as under 8 cm⁻¹.", "known_errors": ["In a check against measurements, rev-vdW-DF2 met our marks for enthalpies and temperatures, but missed our mark for changes between like compounds. They're mostly halides, carbonyls, cyclopentadienyls and β-diketonates, with no amide or alkoxide. Some vibrations, single points and gases' shapes were redone after its first scores.", "On 69 measured crystals the enthalpy's mean error was 13% in rev-vdW-DF2, 13% in r²SCAN-D4, 19% in r²SCAN+rVV10 and 11% in PBE0-D4, with biases of +8%, +3%, +17% and +3%. Part of that is the measurements', as two of one compound differ by 13% on average, in the 39 that have several. In rev-vdW-DF2 the change between 92 like pairs was off by 14 kJ/mol (81% of its mean size), with the right sign in 40 of the 53 changes of 10 kJ/mol or more.", "On 29, the kelvins at which a measured pressure is reached were off by 8%, 12%, 8% and 12%, in that order of methods, and the pressures by a mean 1.0, 1.6, 1.0 and 1.7 powers of ten. For the 16 metal-organics, hypothetical packings included, log10 of the calculated pressure over the measured one averaged +1.2, +1.9, +0.1 and +2.4, and 9 M(acac)3's entropies of sublimation were 12 to 20% too high, which r²SCAN+rVV10's high enthalpies offset.", "Hypothetical packings were off by 24% in 25 enthalpies and 15% in 6 temperatures, in rev-vdW-DF2. The worst temperature, ZrBr4's, was off by -44%.", "A second DFT program, our DFT code, repeated 44 early crystals' static energies on the same structures. It differed by a mean 1.5% in r²SCAN+rVV10, but was always lower in rev-vdW-DF2: by 4 to 7% for compounds with carbon, and by up to 18% for halides.", "In small crystals, 680 eV (six tested) or finer grids (five) moved the static energies by 0.6% at most. Another 3 Å on the least vacuum and the mesh's least repeat (eleven) moved them by up to 0.3%, or 2% in SbI3. A larger cell for the vibrations moved six crystals' entropies by up to 1.6%, and their lowest optical modes by up to 7%, but in 39 whose first cell had forces of over 0.04 eV/Å it moved the entropy by up to 6%, and in 17 of those a low mode by 10 to 58%. ", "For a random 30 early molecules of over 35 atoms, a longer search of the gas's shapes, from another seed, gained at most 0.6 kJ/mol (0.3% of the static energy). "], "spin": {"net_unpaired_electrons": "0", "about": "No other spin of the crystal's own molecule was calculated."}, "sublimation": [{"change": "B3N3H12, crystal → B3N3H12, gas", "static_energy_kJ_per_mol": {"rev-vdW-DF2": 123.4, "r²SCAN-D4": 116.3, "r²SCAN+rVV10": 122.9, "PBE0-D4": 116.0, "range": "7.4 kJ/mol, 6% of their mean size"}, "enthalpy_at_298_K_kJ_per_mol": {"rev-vdW-DF2": 118.8, "r²SCAN-D4": 111.7, "r²SCAN+rVV10": 118.3, "PBE0-D4": 111.3, "range": "7.5 kJ/mol, 7% of their mean size"}, "entropy_at_298_K_and_1_bar_J_per_mol_K": 188, "zero_point_change_kJ_per_mol": -4.5}], "vapour_pressure_over_the_crystal": {"°C": [25, 175, 225, 275], "log10_Pa": {"r²SCAN-D4": [-4.7, 1.8, 3.0, 4.1], "r²SCAN+rVV10": [-5.9, 1.0, 2.4, 3.5], "PBE0-D4": [-4.7, 1.8, 3.1, 4.1]}, "K_at_which_it_is_133_Pa_(1_Torr)": {"rev-vdW-DF2": 491, "r²SCAN-D4": 461, "r²SCAN+rVV10": 489, "PBE0-D4": 460, "range": "31 K, 7% of their mean size"}}, "parts_of_the_first_static_energy_kJ_per_mol": {"parting_the_rigid_molecules_in_rev-vdW-DF2": 129.4, "their_relaxing_in_the_gas_in_rev-vdW-DF2": -6.0, "the_D4_term_of_r²SCAN-D4": 31.0, "the_D4_term_of_PBE0-D4": 52.4}, "in_rev-vdW-DF2": {"mean_bonds_Å": {"measured": {"B–N": 1.574}, "relaxed_crystal": {"B–N": 1.578}, "gas": {"B–N": 1.592}}, "crystal": {"density_g_per_cm3": 1.002, "short_contacts_between_molecules_Å": {"B···H": 2.46, "H···H": 2.01, "B···B": 3.63}, "lowest_optical_modes_at_Γ_cm-1": "22 56 63 67 69 79 91 92 98 99 100 106", "space_group": "Pbcm", "hall_symbol": "-P 2c 2b", "cell_Å_and_degrees": [4.341, 12.01, 11.004, 90.0, 90.0, 90.0], "fractional_sites": "N 0.2433 0.3646 0.7500; N 0.2449 0.5483 0.8656; B 0.3527 0.4225 0.8710; B 0.3559 0.6147 0.7500; H 0.2411 0.3754 0.9596; H 0.6351 0.4207 0.8737; H 0.2454 0.7084 0.7500; H 0.6386 0.6172 0.7500; H 0.0070 0.3551 0.7500; H 0.3272 0.2843 0.7500; H 0.0082 0.5532 0.8732; H 0.3262 0.5879 0.9422"}, "gas": {"B3N3H12": {"search": "The learned potential OrbMol-v2 relaxed 8 shaken starts, with any groups turned, and no other isomer tried. DFT relaxed the shape that it has in the crystal's start, and the potential's lowest. They ended within 0.3 kJ/mol.", "dipole_D": 3.7, "symmetry_within_0.3_Å": {"symmetry_number": 3}, "lowest_modes_cm-1": "164 164 282 347 347 445 638 638 660 716 716 780", "structure_Å": "N -0.089 1.373 0.581; N 1.215 -0.816 0.299; N -0.749 -0.284 -1.260; B 0.775 0.287 1.360; B -1.312 0.851 -0.296; B 0.074 -1.474 -0.596; H 1.770 0.819 1.826; H 0.068 -0.242 2.191; H -1.750 1.772 -0.967; H -2.131 0.353 0.446; H 0.587 -2.150 -1.473; H -0.671 -2.097 0.130; H 0.518 1.988 0.025; H -0.488 1.992 1.294; H 1.980 -0.465 -0.291; H 1.640 -1.580 0.834; H -0.222 0.131 -2.039; H -1.565 -0.712 -1.710"}}}, "run_times": ["r²SCAN single point on a molecule, to choose its spin, in VASP (18 atoms): 38 s on 16 vCPUs (AMD EPYC).", "rev-vdW-DF2 relaxation of a crystal and its cell in VASP (72 atoms): 109 s on 16 vCPUs (AMD EPYC).", "rev-vdW-DF2 force constants of a crystal by finite differences in VASP (216 atoms): 2,502 s on 32 vCPUs (AMD EPYC).", "phonons and free energies from the force constants, in Phonopy (72 atoms): 5 s on 4 vCPUs (AMD EPYC).", "single points on a crystal, up to r²SCAN+rVV10, in VASP (72 atoms): 97 s on 16 vCPUs (AMD EPYC).", "single points on a crystal, up to PBE0, in VASP (72 atoms): 827 s on 16 vCPUs (Intel Xeon).", "rev-vdW-DF2 single point on a molecule in its crystal's shape, in VASP (18 atoms): 58 s on 16 vCPUs (AMD EPYC).", "a search of a molecule's shapes, with the learned potential OrbMol-v2 (18 atoms): 16 s on 8 vCPUs (AMD EPYC).", "rev-vdW-DF2 relaxation of a molecule in VASP, 2 runs (18 atoms): 115 to 164 s each on 16 vCPUs (AMD EPYC).", "rev-vdW-DF2 force constants of a molecule by finite differences in VASP (18 atoms): 758 s on 16 vCPUs (AMD EPYC).", "single points on a molecule, up to r²SCAN+rVV10, in VASP (18 atoms): 152 s on 16 vCPUs (AMD EPYC).", "single points on a molecule, up to PBE0, in VASP (18 atoms): 94 s on 16 vCPUs (AMD EPYC)."]}